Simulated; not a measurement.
{"formula": "Ba2ZnGeO", "space_group": "P2_1/m", "property": "electric field gradients and quadrupole couplings", "method": {"name": "r²SCAN+rVV10", "program": "dft", "known_error": "In our tests on 74 crystals, 83 quadrupole couplings of various elements lay typically 10% from the measured ones, and within 25% four times in five, though small ones can be far off."}, "notes": ["The gradients are for atoms at rest. Vzz is the tensor's principal value of largest size. A coupling is the size of eQVzz/h, for the isotope's tabulated quadrupole moment Q (Stone, IAEA, INDC(NDS)-0833, 2021). A site's number counts its element's sites in the structure's order.", "The remaining notes are on the crystal's structure and ground state.", "The gap of an oxide of Zn, Cd, In or tetravalent Sn in r²SCAN+rVV10 is often half the real one."], "caution": "Some of these results are doubtful; see the notes after them.", "structure": {"cell": {"a": 7.112, "b": 4.268, "c": 8.942, "beta": 108.22}, "sites": [["Ba", "2e", 0.1951, 0.25, 0.3864], ["Ba", "2e", 0.2118, 0.25, 0.9636], ["Zn", "2e", 0.5296, 0.25, 0.7511], ["Ge", "2e", 0.653, 0.25, 0.2947], ["O", "2e", 0.8272, 0.25, 0.8352]], "relaxed_in": "r²SCAN+rVV10", "starting_structure": "a calculated one from the Alexandria database"}, "values": {"sites": {"Ba1": {"Vzz_1e21_V_per_m2": -1.41, "asymmetry": 0.74, "isotope": "137Ba", "quadrupole_coupling_size_MHz": 8.04, "highest_NQR_line_MHz": 4.37}, "Ba2": {"Vzz_1e21_V_per_m2": -5.84, "asymmetry": 0.13, "isotope": "137Ba", "quadrupole_coupling_size_MHz": 33.3, "highest_NQR_line_MHz": 16.7}, "Zn": {"Vzz_1e21_V_per_m2": 12.7, "asymmetry": 0.3, "Vzz_axis": "along c", "isotope": "67Zn", "quadrupole_coupling_size_MHz": 37.4, "highest_NQR_line_MHz": 11.0}, "Ge": {"Vzz_1e21_V_per_m2": -2.74, "asymmetry": 0.93, "isotope": "73Ge", "quadrupole_coupling_size_MHz": 13.0, "highest_NQR_line_MHz": 2.0}, "O": {"Vzz_1e21_V_per_m2": 2.67, "asymmetry": 0.41, "isotope": "17O", "quadrupole_coupling_size_MHz": 1.65, "highest_NQR_line_MHz": 0.481}}}, "ground_state": {"method": "r²SCAN+rVV10", "program": "dft", "energy_above_hull_meV_per_atom": 92, "magnetic_order": "none"}, "notes_on_the_results": {"notes": ["Where the asymmetry is near 1, Vzz's sign and axis say little."]}, "run_times": {"this_property": ["r²SCAN+rVV10 single point with electric field gradients (10 atoms, 144 k-points): 25 s on 4 vCPUs (AMD EPYC)."]}}